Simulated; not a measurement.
{"formula": "Zr2NiPtCu2In2", "space_group": "P-4m2", "property": "electric field gradients and quadrupole couplings", "method": {"name": "r²SCAN", "program": "our DFT code", "known_error": "These runs use's own PAW data, which differ from the ground state's."}, "notes": ["The gradients are for atoms at rest. Vzz is the tensor's principal value of largest size. A coupling is the size of eQVzz/h, for the isotope's tabulated quadrupole moment Q (Stone, IAEA, INDC(NDS)-0833, 2021). A site's number counts its element's sites in the structure's order.", "Spin–orbit coupling is left out, which can move the gradients at and beside Pt and In. In our tests it moved some heavy elements' by next to nothing, and Bi's in Bi₂Se₃ by over half.", "We haven't compared a gradient at Pt with measurement, so the known error doesn't cover it."], "caution": "Some of these results are doubtful; see the notes after them.", "structure": {"cell": {"a": 4.514, "c": 6.491}, "sites": [["Zr", "2g", 0, 0.5, 0.2436], ["Ni", "1a", 0, 0, 0], ["Pt", "1c", 0.5, 0.5, 0.5], ["Cu", "1b", 0.5, 0.5, 0], ["Cu", "1d", 0, 0, 0.5], ["In", "2g", 0, 0.5, 0.7612]], "relaxed_in": "r²SCAN", "starting_structure": "a calculated one from the Open Quantum Materials Database"}, "values": {"sites": {"Zr": {"Vzz_1e21_V_per_m2": -2.12, "asymmetry": 0.64, "isotope": "91Zr", "quadrupole_coupling_size_MHz": 9.01, "highest_NQR_line_MHz": 2.53}, "Ni": {"Vzz_1e21_V_per_m2": 0.24, "asymmetry": 0.0, "isotope": "61Ni", "quadrupole_coupling_size_MHz": 0.936, "highest_NQR_line_MHz": 0.468}, "Pt": {"Vzz_1e21_V_per_m2": -1.74, "asymmetry": 0.0, "Vzz_axis": "along c"}, "Cu1": {"Vzz_1e21_V_per_m2": 0.73, "asymmetry": 0.0, "isotope": "63Cu", "quadrupole_coupling_size_MHz": 3.86, "highest_NQR_line_MHz": 1.93}, "Cu2": {"Vzz_1e21_V_per_m2": -0.19, "asymmetry": 0.0, "isotope": "63Cu", "quadrupole_coupling_size_MHz": 1.01, "highest_NQR_line_MHz": 0.507}, "In": {"Vzz_1e21_V_per_m2": -1.31, "asymmetry": 0.9, "isotope": "115In", "quadrupole_coupling_size_MHz": 24.5, "highest_NQR_line_MHz": 3.81}}}, "ground_state": {"method": "r²SCAN", "program": "our DFT code", "energy_above_hull_meV_per_atom": 22, "magnetic_order": "none"}, "notes_on_the_results": {"notes": ["At Pt, a coarser mesh of k-points changes the gradient by 7%.", "By Löwdin's projections in our DFT code, Pt's d orbitals hold 8.99 electrons, and dxy + dx²−y² − (dxz + dyz)/2 − dz² is 0.00, with z along the axis of Vzz. These counts move charge from anions to cations, so they compare only between sites with like neighbours, and to about 0.03 electron. A positive imbalance makes Vzz more positive, but uneven p orbitals, which aren't counted, often outweigh it.", "The gradient at Pt is what is left of large parts that cancel.", "The gradient at Ni is less sure than the known error says. In our repeats of gradients over 0.3 × 10²¹ V/m² that passed our other checks, our DFT code's and VASP's sizes differed by over a quarter at 17 of 48 sites of Ni, against 4% of the sites of most other elements.", "At Zr, Ni, Cu1, Cu2 and In, a coarser mesh of k-points may change the gradient by up to a quarter, or by 0.04 × 10²¹ V/m² where it is small.", "Where the asymmetry is near 1, Vzz's sign and axis say little."]}, "run_times": {"this_property": ["Our DFT code, r²SCAN single point with electric field gradients (8 atoms, 2,916 k-points): 1.8 min on 4 vCPUs (Intel Xeon).", "Our DFT code, r²SCAN single point with electric field gradients on a coarser k-mesh as a check (8 atoms, 1,372 k-points): 60 s on 4 vCPUs (Intel Xeon).", "Our DFT code, r²SCAN single point (8 atoms, 640 k-points): 32 s on 4 vCPUs (AMD EPYC).", "Together these used 13 vCPU-minutes."]}}